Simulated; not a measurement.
{"formula": "CsSr2Cl5", "space_group": "Immm", "property": "Bader charges", "method": {"name": "r²SCAN+rVV10, with Bader's analysis of the density", "program": "our DFT code", "known_error": "In our tests on over 100 crystals, our DFT code's and VASP's mean charges of an element differed by 0.01 e in the median, and by about 0.3 e at most, in perchlorates, where our DFT code's match a calculation with all the electrons."}, "notes": ["A Bader charge is not an oxidation state: in a salt it's usually smaller, and in an alloy it also counts how the atoms share the space.", "Our own script averages the atoms' charges, and gives any maximum of the density on a bond between two like atoms of a non-metal or metalloid to those atoms.", "The remaining notes are on the crystal's structure and ground state.", "The gap of a halide in r²SCAN+rVV10 is typically 25 to 35% too narrow, by our tests."], "structure": {"cell": {"a": 4.407, "b": 7.285, "c": 15.278}, "sites": [["Cs", "2a", 0, 0, 0], ["Sr", "4j", 0.5, 0, 0.3152], ["Cl", "2d", 0.5, 0, 0.5], ["Cl", "8l", 0, 0.2617, 0.3431]], "relaxed_in": "r²SCAN+rVV10", "starting_structure": "a calculated one from the Alexandria database"}, "values": {"mean_charges_e": {"Cs": 0.88, "Sr": 1.62, "Cl": -0.82}, "mean_basin_volumes_Å3": {"Cs": 38.6, "Sr": 18.4, "Cl": 33.7}}, "ground_state": {"method": "r²SCAN+rVV10", "program": "our DFT code", "energy_above_hull_meV_per_atom": 28, "magnetic_order": "none"}, "notes_on_the_results": {"notes": ["The remaining notes are on the crystal's structure and ground state.", "The crystal lies 28 meV per atom above another structure of this formula, one built by analogy with a form of TlSr₂Cl₅, in space group P2_1/c."]}, "run_times": {"this_property": ["Our DFT code, r²SCAN+rVV10 single point with Bader charges (8 atoms, 160 k-points): 31 s on 4 vCPUs (Intel Xeon)."]}}